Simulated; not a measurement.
{"formula": "ZrAsP", "space_group": "P4/nmm", "property": "Bader charges", "method": {"name": "r²SCAN, with Bader's analysis of the density", "program": "our DFT code", "known_error": "In our tests on over 100 crystals, our DFT code's and VASP's mean charges of an element differed by 0.01 e in the median, and by about 0.3 e at most, in perchlorates, where our DFT code's match a calculation with all the electrons."}, "notes": ["A Bader charge is not an oxidation state: in a salt it's usually smaller, and in an alloy it also counts how the atoms share the space.", "Our own script averages the atoms' charges, and gives any maximum of the density on a bond between two like atoms of a non-metal or metalloid to those atoms.", "Electrons between the atoms, as in an electride, count as an atom's unless the density has a maximum there."], "structure": {"origin_choice": 2, "cell": {"a": 3.643, "c": 8.086}, "sites": [["Zr", "2c", 0.25, 0.25, 0.2563], ["As", "2c", 0.25, 0.25, 0.6177], ["P", "2a", 0.75, 0.25, 0]], "relaxed_in": "r²SCAN", "starting_structure": "a calculated one from the Alexandria database"}, "values": {"mean_charges_e": {"Zr": 1.73, "As": -1.06, "P": -0.67}, "mean_basin_volumes_Å3": {"Zr": 13.0, "As": 22.9, "P": 17.7}}, "ground_state": {"method": "r²SCAN", "program": "our DFT code", "energy_above_hull_meV_per_atom": 42, "magnetic_order": "none"}, "run_times": {"this_property": ["Our DFT code, r²SCAN single point with Bader charges (6 atoms, 784 k-points): 13 s on 4 vCPUs (AMD EPYC)."]}}